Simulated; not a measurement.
{"formula": "Rb3IO4", "space_group": "Imm2", "property": "electric field gradients and quadrupole couplings", "method": {"name": "r²SCAN", "program": "dft", "known_error": "In our tests on 74 crystals, 83 quadrupole couplings of various elements lay typically 10% from the measured ones, and within 25% four times in five, though small ones can be far off."}, "notes": ["The gradients are for atoms at rest. Vzz is the tensor's principal value of largest size. A coupling is the size of eQVzz/h, for the isotope's tabulated quadrupole moment Q (Stone, IAEA, INDC(NDS)-0833, 2021). A site's number counts its element's sites in the structure's order.", "Spin–orbit coupling is left out, which can move the gradients at and beside I. In our tests it moved some heavy elements' by next to nothing, and Bi's in Bi₂Se₃ by over half.", "The remaining notes are on the crystal's structure and ground state.", "The gap in r²SCAN is typically 20 to 30% too narrow, by our tests."], "values": {"sites": {"Rb1": {"Vzz_1e21_V_per_m2": -7.5, "asymmetry": 0.15, "isotope": "87Rb", "quadrupole_coupling_size_MHz": 24.2, "highest_NQR_line_MHz": 12.2}, "Rb2": {"Vzz_1e21_V_per_m2": 8.07, "asymmetry": 0.66, "isotope": "87Rb", "quadrupole_coupling_size_MHz": 26.1, "highest_NQR_line_MHz": 13.9}, "I": {"Vzz_1e21_V_per_m2": -43.1, "asymmetry": 0.15, "Vzz_axis": "along c", "isotope": "127I", "quadrupole_coupling_size_MHz": 717, "highest_NQR_line_MHz": 214}, "O1": {"Vzz_1e21_V_per_m2": 14.7, "asymmetry": 0.46, "isotope": "17O", "quadrupole_coupling_size_MHz": 9.09, "highest_NQR_line_MHz": 2.62}, "O2": {"Vzz_1e21_V_per_m2": 8.44, "asymmetry": 0.47, "isotope": "17O", "quadrupole_coupling_size_MHz": 5.23, "highest_NQR_line_MHz": 1.51}}}, "structure": {"cell": {"a": 6.269, "b": 9.445, "c": 5.885}, "sites": [["Rb", "2a", 0, 0, 0], ["Rb", "4d", 0, 0.2451, 0.478], ["I", "2b", 0, 0.5, 0.9684], ["O", "4c", 0.268, 0, 0.659], ["O", "4d", 0, 0.2942, 0.9629]], "relaxed_in": "r²SCAN", "starting_structure": "a calculated one from the Alexandria database"}, "ground_state": {"method": "r²SCAN", "program": "dft", "energy_above_hull_meV_per_atom": 77, "magnetic_order": "none"}, "notes_on_the_results": {"notes": ["By Löwdin's projections, I's p orbital along the axis of Vzz holds 1.26 electrons, and the two across it 0.88 each on average. These counts move charge from anions to cations, so they compare only between sites with like neighbours, and to about 0.03 electron. In our tests such counts followed large changes of a gradient, but not always those of about 10%."]}, "run_times": {"this_property": ["r²SCAN single point with electric field gradients (8 atoms, 240 k-points): 16 s on 4 vCPUs (Intel Xeon).", "r²SCAN single point (8 atoms, 240 k-points): 30 s on 4 vCPUs (Intel Xeon).", "Together these used 3.1 vCPU-minutes."]}}